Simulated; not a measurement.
{"formula": "YMgCo2Ge2", "space_group": "P-3m1", "property": "orbital make-up of the electronic states", "method": {"name": "r²SCAN, with Löwdin's projections of the states", "program": "our DFT code", "known_error": "In our tests on 61 crystals, our DFT code and VASP agreed within 0.05 eV on a centre and 1 point on a share nine times in ten, but another choice of orbitals often changes a share by 10 to 60% of itself, and typically moves a centre by 0.1 eV, or by 0.3 for an early metal's d and 0.7 for a metal's p."}, "notes": ["Our DFT code projects the states on free atoms' orbitals, made orthogonal by Löwdin's method, and our own script averages over energy, so counts and shares are approximate.", "A shell's centre is the mean energy of the middle 80% of its filled states, over all its element's atoms, and its marks are the means around their 10% and 90% points. Its count includes its share of the bonds, so a formally empty shell has one too.", "Energies are from the Fermi level, and states are counted down to −12 eV, or −17 for Y 4d, Ge 4s and Ge 4p. A shell may have gaps between its marks, so its centre is a mean and needn't be a level. Weight in a distant band can pull a mark far out, and the centre too.", "Densities of states are of both spins, and are converged to about 5%, except beside narrow peaks and in dips. Those at the Fermi level are averaged over about 0.1 eV, so beside a steep edge they take in its tail.", "The rest of the states lies in shells that aren't named, such as most elements' outer s, or in no orbital, as between the atoms. Most metals' empty p shells aren't projected on, so their neighbours' counts and shares take in part of that weight.", "The d shell of Y is wide enough to take in part of the neighbours' states, so its weight in the filled states and at the Fermi level can be too high.", "The remaining notes are on the crystal's structure and ground state.", "r²SCAN puts the magnetic metals Cr, Fe and Co too low in energy beside many of their compounds, so one that has been made can seem unstable, most of all where that element is among its competing phases.", "r²SCAN can give a metal moments that are too large, or that the real one lacks, and can choose the wrong order."], "caution": "The crystal's structure or ground state is in some doubt; see the notes after the results.", "values": {"filled_shells": {"Y 4d": {"electrons_per_atom": 2.2, "centre_eV": -2.39, "lower_mark_eV": -7.4, "upper_mark_eV": -0.4}, "Co 3d": {"electrons_per_atom": 8.0, "centre_eV": -1.84, "lower_mark_eV": -3.5, "upper_mark_eV": -0.6}, "Ge 4s": {"electrons_per_atom": 1.5, "centre_eV": -9.25, "lower_mark_eV": -10.6, "upper_mark_eV": -5.8}, "Ge 4p": {"electrons_per_atom": 3.4, "centre_eV": -3.35, "lower_mark_eV": -5.3, "upper_mark_eV": -1.1}}, "states_at_the_fermi_level_per_eV_per_atom": 0.49, "mean_states_per_eV_per_atom_in_ranges_from_the_fermi_level": {"−1.5 to 0 eV": 0.99, "−0.3 to 0 eV": 0.52, "0 to 0.3 eV": 0.5, "0 to 1.5 eV": 0.5}, "shares_at_the_fermi_level_percent": {"Co 3d": 52, "Ge 4p": 21, "Y 4d": 19, "Ge 4s": 1, "the rest": 6}, "states_at_the_fermi_level_per_eV_per_atom_of_its_element": {"Y 4d": 0.57, "Co 3d": 0.76, "Ge 4s": 0.017, "Ge 4p": 0.31}}, "structure": {"cell": {"a": 4.115, "c": 6.643}, "sites": [["Y", "1a", 0, 0, 0], ["Mg", "1b", 0, 0, 0.5], ["Co", "2d", "1/3", "2/3", 0.3487], ["Ge", "2d", "1/3", "2/3", 0.7204]], "relaxed_in": "r²SCAN", "starting_structure": "a calculated one from the Alexandria database"}, "ground_state": {"method": "r²SCAN", "program": "our DFT code", "energy_above_hull_meV_per_atom": 75, "magnetic_order": "ferromagnetic", "kind_of_order_is_decided_in_this_method": false}, "notes_on_the_results": {"notes": ["Within 1.5 eV of the Fermi level the density of states, per eV and atom and averaged over about 0.1 eV, is highest (2.04) at −1.15 eV. It stays above half of that from −1.33 to −0.83 eV. Within 1.5 eV of the Fermi level it is lowest (0.29) at the upper end of that range.", "The remaining notes are on the crystal's structure and ground state.", "The magnetic order is undecided, since the lowest states are too close to rank with confidence."]}, "run_times": {"this_property": ["Our DFT code, r²SCAN single point with density of states (6 atoms, 600 k-points, 3,240-point k-mesh for the density of states, spin-polarised): 32 s on 16 vCPUs (AMD EPYC)."]}}